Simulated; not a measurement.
{"formula": "Li2SeO4·H2O", "space_group": "P2_1", "property": "dielectric response", "method": {"name": "r²SCAN perturbation theory, at 0 K", "program": "dft"}, "notes": ["Harmonic stretches of bonds to H lie several per cent above the real ones.", "Any group that turns in the real crystal, and would add to the static permittivity, is held here in one orientation.", "The indices and the reflectance, at normal incidence, hold well below the gap and above the vibrations, and the polarisability is by Clausius and Mossotti's relation. A single permittivity is a mean over directions, and the single index and the reflectance follow from the mean electronic permittivity. The principal indices are listed lowest first, and the birefringence is their spread.", "Tensors have x along a and y in the plane of a and b, and a Born tensor is that of the atom at its site's listed position, with a row for each direction of the field. An element's sites are numbered in the structure's order.", "The listed frequencies are harmonic, at Γ and transverse, with each degenerate set given once. Stability away from Γ wasn't calculated.", "The static permittivity is for a cell that keeps its shape, so it leaves out any part from a piezoelectric strain.", "The remaining notes are on the crystal's structure and ground state.", "The gap in r²SCAN is typically 20 to 30% too narrow, by our tests."], "values": {"static_permittivity": 5.07, "electronic_permittivity": 2.35, "ionic_permittivity": 2.73, "refractive_index": 1.53, "principal_refractive_indices": [1.513, 1.531, 1.55], "birefringence": 0.038, "reflectance_below_the_gap": 0.044, "electronic_polarisability_Å3_per_formula_unit": 8.26, "static_permittivity_tensor": [[4.5, 0, -0.18], [0, 6.35, 0], [-0.18, 0, 4.36]], "electronic_permittivity_tensor": [[2.31, 0, -0.03], [0, 2.4, 0], [-0.03, 0, 2.33]], "born_charges_e": [{"site": "Li1", "mean": 1.05, "tensor": [[0.96, 0.02, 0.09], [-0.07, 1.08, -0.14], [0.03, 0.17, 1.11]]}, {"site": "Li2", "mean": 1.09, "tensor": [[1.16, -0.04, 0.09], [0.08, 1.05, -0.13], [-0.07, 0.16, 1.04]]}, {"site": "H1", "mean": 0.55, "tensor": [[0.46, -0.27, -0.21], [-0.16, 0.63, 0.24], [-0.11, 0.22, 0.56]]}, {"site": "H2", "mean": 0.5, "tensor": [[0.33, 0, 0], [0.04, 0.67, 0.17], [0.04, 0.19, 0.48]]}, {"site": "Se", "mean": 3.2, "tensor": [[3.1, 0.03, 0.01], [0.14, 3.31, 0.04], [-0.02, -0.03, 3.19]]}, {"site": "O1", "mean": -1.35, "tensor": [[-0.98, 0.15, -0.19], [0.11, -1.24, 0.24], [-0.19, 0.26, -1.82]]}, {"site": "O2", "mean": -1.37, "tensor": [[-1.44, 0.14, 0.39], [0.14, -1.29, -0.25], [0.49, -0.28, -1.38]]}, {"site": "O3", "mean": -1.35, "tensor": [[-0.94, -0.15, -0.04], [-0.25, -1.98, -0.03], [0.01, 0.01, -1.12]]}, {"site": "O4", "mean": -0.99, "tensor": [[-0.87, 0.18, 0.09], [0.11, -1.14, -0.11], [0.01, -0.15, -0.96]]}, {"site": "O5", "mean": -1.33, "tensor": [[-1.78, 0.28, -0.22], [0.26, -1.09, -0.03], [-0.19, -0.11, -1.12]]}], "infrared_active_frequencies_cm-1": [75, 82, 84, 105, 123, 128, 136, 146, 151, 163, 173, 183, 198, 209, 253, 303, 313, 314, 336, 347, 359, 380, 382, 385, 408, 419, 421, 435, 446, 450, 470, 475, 487, 494, 496, 497, 509, 521, 564, 621, 666, 749, 774, 850, 857, 866, 868, 875, 890, 898, 917, 1594, 1608, 3537, 3557, 3643, 3670], "permittivity_that_each_adds": [0.16, 0.02, 0.09, 0.0, 0.01, 0.13, 0.09, 0.01, 0.02, 0.16, 0.09, 0.01, 0.01, 0.01, 0.06, 0.03, 0.03, 0.15, 0.05, 0.01, 0.02, 0.03, 0.2, 0.02, 0.0, 0.05, 0.02, 0.05, 0.06, 0.02, 0.15, 0.04, 0.17, 0.04, 0.09, 0.12, 0.02, 0.0, 0.09, 0.02, 0.05, 0.0, 0.01, 0.04, 0.0, 0.08, 0.04, 0.03, 0.0, 0.05, 0.0, 0.01, 0.0, 0.0, 0.01, 0.01, 0.0], "other_optical_frequencies_cm-1": [], "highest_polar_longitudinal_frequency_cm-1": 3676}, "structure": {"cell": {"a": 5.588, "b": 4.98, "c": 8.411, "beta": 107.28}, "sites": [["Li", "2a", 0.0607, 0, 0.3975], ["Li", "2a", 0.1843, 0.5114, 0.003], ["H", "2a", 0.4574, 0.8762, 0.3215], ["H", "2a", 0.5086, 0.115, 0.4509], ["Se", "2a", 0.2175, 0.012, 0.7924], ["O", "2a", 0.0542, 0.1336, 0.6107], ["O", "2a", 0.109, 0.1399, 0.9379], ["O", "2a", 0.1795, 0.6835, 0.7894], ["O", "2a", 0.4085, 0.9549, 0.4133], ["O", "2a", 0.4884, 0.5957, 0.1738]], "relaxed_in": "r²SCAN", "starting_structure": "a measured one from the Crystallography Open Database"}, "ground_state": {"method": "r²SCAN", "program": "dft", "energy_above_hull_meV_per_atom": 2, "magnetic_order": "none"}, "notes_on_the_results": {"notes": ["Of the 2.73 that the ions add to the mean permittivity, 0.20 comes from the vibration at 382 cm⁻¹ (kinetic energy 40% Li, 38% O and 14% H). The lowest vibration that adds 0.1 or more is at 75 cm⁻¹ (59% O and 34% Se), and adds 0.16. The polar vibrations' mean frequency, weighted by what each adds and taken over inverse squares, is 185 cm⁻¹.", "The lowest optical vibration's kinetic energy is 59% O and 34% Se, and the highest one's 93% H."], "on_the_method": {"known_error": "In our tests against measurements, in r²SCAN, electronic permittivities of main-group and closed-shell compounds were typically 4% too high (65 crystals), and static ones under 20 were 4% off (85, mostly measured at room temperature), but no tested crystal was molecular or hydrogen-bonded."}}, "run_times": {"this_property": ["r²SCAN DFPT Γ-point phonons, permittivity and Born charges with their ground state (20 atoms, 48 k-points, further k-points of its own for the field's response): 46 s on 16 vCPUs (AMD EPYC)."]}}